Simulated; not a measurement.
{"series": "recombinative desorption, as the face changes (reaction: Br* + H* → HBr(g); crystal: 4H-SiC; cover of the other sites: H)", "what_changes": "the face", "about": "These values are gathered from the members' own records, and the series may have further members that aren't given here. A pair of members is compared in the methods that have both. The methods disagree on it if two put it in opposite orders, each by more than any stated margin, and it's otherwise too close to tell if one is within that margin. Signs are counted likewise. A percentage is null where the mean size is within the margin. Agreement between methods doesn't show that they're right.", "quantities": [{"quantity": "the reaction energy, in eV", "methods_and_checks": ["Plane-wave PAW DFT on slabs in VASP 6.6.1, with no zero-point terms. A learned potential proposed the structures, r²SCAN+rVV10 converged them, and any other method is a single point on those. This sort of step missed our check against measurements. Against 6 measured barriers to the desorption of H₂ from Si, Ge and diamond, and of HCl and HBr from Ge, with zero-point terms added and the lowest of our mechanisms for each, r²SCAN+rVV10 was off by 0.33 eV on average (15% of their mean size), and too high in 4. On the same structures the error was 0.34 eV (15%) in HSE06-D3(BJ), 0.43 eV (19%) in rev-vdW-DF2, 0.49 eV (21%) in RPBE. Of 8 differences over 0.3 eV between those cases, r²SCAN+rVV10 had the right sign in 8, and was off by 0.63 eV (39%) on average. Most of the references rest on desorption peaks with an assumed prefactor, and are uncertain by about 15%. The largest misses, on diamond, are each for one mechanism. These checks, and any counts of repeated searches, are from calculations in our DFT code, another code. On our DFT code's structures for 81 cases, VASP's barriers and energies differed from that code's by a mean 0.016 eV in r²SCAN+rVV10 (1.4% of their mean size), by 0.009 eV or less in HSE06-D3(BJ) and RPBE (under 1%), and by 0.031 eV in rev-vdW-DF2 (3%). In the 38 quickest of 64 cases that were repeated whole, r²SCAN+rVV10's values differed by a median 0.013 eV (1%). But three of those searches ended with another path or site, and had values up to fourfold, or 1.5 eV, apart. RPBE has no dispersion term, so can put a state that dispersion binds, as it does a large adsorbed molecule, far too high. The methods' agreement is therefore also counted without it."], "members": [{"member": "(000-1), at two neighbouring top atoms (C–Br and C–H)", "note": "Its own record lists a doubt.", "r²SCAN+rVV10": 3.66, "HSE06-D3(BJ)": 3.94, "rev-vdW-DF2": 3.84, "RPBE": 3.11}, {"member": "(0001), at two neighbouring top atoms (Si–Br and Si–H)", "note": "Its own record lists a doubt.", "r²SCAN+rVV10": 4.16, "HSE06-D3(BJ)": 4.38, "rev-vdW-DF2": 4.11, "RPBE": 3.43}], "agreement": {"margin": 0.03, "all methods but RPBE": {"on_each_member's_sign": {"agree": 2, "disagree": 0}, "on_each_pair's_order": {"agree": 1, "disagree": 0}}, "all methods": {"on_each_member's_sign": {"agree": 2, "disagree": 0}, "on_each_pair's_order": {"agree": 1, "disagree": 0}}, "HSE06-D3(BJ) against r²SCAN+rVV10": {"on_each_member's_sign": {"agree": 2, "disagree": 0}, "on_each_pair's_order": {"agree": 1, "disagree": 0}, "mean_difference": 0.25, "mean_absolute_difference_as_percent_of_the_mean_size": 6.4, "mean_absolute_difference_in_changes_between_members_as_percent_of_their_mean_size": 12.0}, "rev-vdW-DF2 against r²SCAN+rVV10": {"on_each_member's_sign": {"agree": 2, "disagree": 0}, "on_each_pair's_order": {"agree": 1, "disagree": 0}, "mean_difference": 0.065, "mean_absolute_difference_as_percent_of_the_mean_size": 2.9, "mean_absolute_difference_in_changes_between_members_as_percent_of_their_mean_size": 46.0}, "RPBE against r²SCAN+rVV10": {"on_each_member's_sign": {"agree": 2, "disagree": 0}, "on_each_pair's_order": {"agree": 1, "disagree": 0}, "mean_difference": -0.64, "mean_absolute_difference_as_percent_of_the_mean_size": 16.4, "mean_absolute_difference_in_changes_between_members_as_percent_of_their_mean_size": 36.0}}}]}